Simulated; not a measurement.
{"formula": "CuMgO2", "space_group": "I4_1/amd", "property": "magnetic ground state among collinear orders", "method": {"name": "r²SCAN+U (U = 3 eV on Cu)", "program": "dft", "known_error": "It can choose the wrong order, or give one to a crystal that really has none, and on three antiferromagnets of divalent Cu in our tests, r²SCAN with a U made the strongest coupling 1.3 to 1.9 times the measured one. Its competing phases and elements may have used any of our builds. Put on one zero, their energies agreed within 0.13 meV per atom in nine of ten, but about one magnetic run in fifty ended in another state."}, "notes": ["The moments are spins alone, and a site's is that within a sphere whose radius is about 0.4 of its atom's shortest bond.", "In our tests on ten oxides and oxychlorides of divalent Cu, the gap in r²SCAN with a U missed measured ones by 0.4 eV on average, and was from 1.0 too narrow to 0.4 too wide."], "caution": "Some of these results are doubtful; see the notes after them.", "values": {"magnetic_order": "antiferromagnetic", "kind_of_order_is_decided_in_this_method": true, "net_moment_μB_per_formula_unit": 0.0, "site_moments_μB": {"Cu": [0.69, -0.69], "O": [0.15, -0.15]}, "list_of_orders": [{"order": "the ground state's order (spins opposed in none of the Cu–Cu pairs at 2.85 Å and all at 3.12 Å)", "energy_meV_per_magnetic_atom": -4.1}, {"order": "spins opposed in none of the Cu–Cu pairs at 2.85 Å and half at 3.12 Å", "energy_meV_per_magnetic_atom": -1.7}, {"order": "spins opposed in half of the Cu–Cu pairs at 2.85 Å and 3/4 at 3.12 Å", "energy_meV_per_magnetic_atom": -1.7}, {"order": "parallel spins", "energy_meV_per_magnetic_atom": 0}, {"order": "spins opposed in all of the Cu–Cu pairs at 2.85 Å and half at 3.12 Å", "energy_meV_per_magnetic_atom": 13.0}]}, "structure": {"origin_choice": 2, "cell": {"a": 5.693, "c": 9.537}, "sites": [["Cu", "8c", 0, 0, 0], ["Mg", "8d", 0, 0, 0.5], ["O", "16h", 0, 0.0121, 0.7227]], "relaxed_in": "r²SCAN+U (U = 3 eV on Cu)", "starting_structure": "a calculated one from the Alexandria database"}, "ground_state": {"method": "r²SCAN+U", "program": "dft", "energy_above_hull_meV_per_atom": 31}, "notes_on_the_results": {"notes": ["By their coarse meshes of k-points, the list's energies can be several meV off.", "Spins are parallel out to 2.85 Å, and opposed in all of the Cu–Cu pairs at 3.12 Å. The spins form alternating (001) layers, 2.4 Å apart.", "This is the lowest state found from nine collinear starts. The list's distances and energies, per Cu, are from rougher runs with fewer k-points, on the structure relaxed from parallel spins. With the full k-points, and relaxed only where that promised a gain, this state lies 4.1 meV per Cu below parallel spins. Relaxing this order promised next to no gain, so its structure is the one to which the parallel start relaxed. The list leaves out further states, from +0.9 up.", "The electrons with a U may settle in several states, and this is the lowest that a search found in this cell."]}}